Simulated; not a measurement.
{"formula": "PrSi", "space_group": "Pnma", "property": "Bader charges", "method": {"name": "r²SCAN, with Bader's analysis of the density", "program": "our DFT code", "known_error": "In our tests on ten compounds of lanthanides with 4f in the core, our DFT code's charge on the lanthanide was 0.03 to 0.08 e higher than VASP's, and no other element's differed by more."}, "notes": ["A Bader charge is not an oxidation state: in a salt it's usually smaller, and in an alloy it also counts how the atoms share the space.", "Our own script averages the atoms' charges, and gives any maximum of the density on a bond between two like atoms of a non-metal or metalloid to those atoms.", "Electrons between the atoms, as in an electride, count as an atom's unless the density has a maximum there.", "The remaining notes are on the crystal's structure and ground state.", "Pr is calculated as trivalent, with its 4f electrons held in the core, so their moment and levels are left out. Its PAW file is pslibrary's, regenerated with an added f projector that was set by agreement with VASP."], "structure": {"cell": {"a": 8.358, "b": 3.967, "c": 5.985}, "sites": [["Pr", "4c", 0.1794, 0.25, 0.1133], ["Si", "4c", 0.0345, 0.25, 0.6192]], "relaxed_in": "r²SCAN", "starting_structure": "a calculated one from the Materials Project"}, "values": {"mean_charges_e": {"Pr": 1.25, "Si": -1.25}, "mean_basin_volumes_Å3": {"Pr": 23.4, "Si": 26.2}}, "ground_state": {"method": "r²SCAN", "program": "our DFT code", "energy_above_hull_meV_per_atom": 0, "magnetic_order_without_4f_moments": "none"}, "run_times": {"this_property": ["Our DFT code, r²SCAN single point with Bader charges (8 atoms, 432 k-points): 30 s on 4 vCPUs (AMD EPYC)."]}}